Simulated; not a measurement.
{"material": "NbO on SiGe(110)", "family": "metallic compounds on silicon and germanium", "design": {"semiconductor": "SiGe", "face": "(110)", "contact": "NbO"}, "name": "NbO on SiGe(110)", "semiconductor": "SiGe", "semiconductor_face": "(110)", "contact": "NbO", "contact_structure": "relaxed from COD 1010410", "contact_space_group": "Pm-3m", "spin": "none, so any magnetic order is left out", "terminating_element": null, "segregated_element": null, "method": "Periodic cells of alternating semiconductor and contact, each with two interfaces and its own orientation of the contact, which takes the strain. The learned potential PET-MAD chose each cell's endings and arrangement. Our DFT code then relaxed all but the semiconductor's middle in r²SCAN (PAW, 480 eV). A barrier joins r²SCAN's Fermi level to the bulk's HSE06 band edges through the electrostatic potential in that middle, with spin–orbit coupling in the valence edge. It and the interface energy are means of the cell's two interfaces. The interface energy is against the bulk semiconductor and the strained contact, whose strain energy is the learned potential's, at the chemical potentials given, which are in the middle of any range that is left free, and against the pure element for any added atoms. That with no reservoir has each cell at the potentials that favour it least, of those that the two crystals allow. A relaxation has settled once its forces are under 0.12 eV/Å and the next step promises under 0.03 eV, or once they are under 0.35 eV/Å and two steps have gained under 0.03 eV.", "check_against_measurements": {"summary": "This method failed its comparison with measurements on such contacts. Against published barriers of 12 compound contacts on Si and Ge, half of them sputtered nitrides and most with one reading, it was 0.30 eV off (root mean square). The difference between two contacts was 0.36 eV off, which is worse than the 0.26 eV of predicting none, and had the right sign in only 7 of 18 pairs that differ by 0.2 eV or more. Three of the nitrides, including the worst miss, had an amorphous layer at the interface, which the calculation lacks, but it fails without them too. SiGe and interface energies are unchecked. So these values are this method's, and aren't known to be a real contact's.", "properties": {}}, "notes": ["with one cell, the barrier is that of the arrangement found, and another search could give a different one", "every interface is clean and at 0 K; the search lets the outer 3 to 4 Å of each crystal mix, which for a reactive metal can take up most or all of the contact, as that may be only 11 Å thick", "the search is short and can miss the lowest arrangement, and the barriers have no image lowering or band bending", "the k-mesh is shifted to leave out the zone's centre, so states at a band's very edge aren't sampled; a negative barrier means that the Fermi level lies in the band, and its size is rough", "VASP supplied the band edges' small steps from the k-mesh to the true extrema, and the spin–orbit shift", "SiGe is an ordered crystal, which stands for the alloy with equal parts"], "caution": "Some of these results are doubtful; see the notes after them.", "electron_barrier_eV": 0.98, "hole_barrier_eV": 0.05, "hse06_band_gap_eV": 1.03, "interface_energy_J_per_m2": 0.34, "interface_energy_with_no_reservoir_J_per_m2": 1.65, "values_are": "means over the cells", "cells_without_a_result": 0, "barrier_standard_error_eV": 0.18, "barrier_standard_error_is": "from the difference between a cell's two interfaces", "chemical_potentials_against_the_elements_eV": {"Si": 0.01, "Ge": 0.01, "Nb": -2.22, "O": -2.22}, "cells": [{"contact_face": "(100)", "contact_strains_percent": [3.9, -2.0], "area_angstrom2": 108.7, "formula": "Ge62Nb60O68Si60", "electron_barrier_eV": 0.98, "hole_barrier_eV": 0.05, "interface_energy_J_per_m2": 0.34, "rough_electron_barriers_at_the_semiconductors_upper_and_lower_faces_from_the_field_in_its_middle_eV": [0.8, 1.16], "k_mesh": [4, 2, 1], "largest_force_eV_per_angstrom": 0.196, "relaxation_settled": false, "thickest_mixed_layer_angstrom": 0.4, "contact_atoms": 128, "contact_atoms_over_3.6_angstrom_from_the_semiconductors": 93, "structure_from_the_learned_potential": {"lattice_angstrom": [[-7.841, 5.545, 0.0], [-3.921, -11.089, 0.0], [3.93, 0.959, 40.337]], "species": ["O", "O", "O", "O", "O", "O", "Nb", "Nb", "Nb", "Nb", "Nb", "Nb", "Nb", "Nb", "Nb", "Nb", "Nb", "Nb", "Nb", "Nb", "Nb", "Nb", "Nb", "O", "O", "O", "O", "Nb", "O", "O", "O", "O", "O", "O", "O", "O", "Si", "Ge", "Ge", "Si", "Si", "Ge", "O", "Ge", "Si", "Si", "Ge", "Ge", "Si", "Si", "Ge", "Ge", "Si", "Ge", "Si", "Si", "Si", "Si", "Si", "Ge", "Ge", "Ge", "Ge", "Si", "Si", "Si", "Si", "Si", "Ge", "Ge", "Ge", "Ge", "Ge", "Si", "Si", "Si", "Si", "Si", "Ge", "Ge", "Ge", "Ge", "Ge", "Si", "Si", "Si", "Si", "Si", "Ge", "Ge", "Ge", "Ge", "Ge", "Si", "Si", "Si", "Si", "Si", "Ge", "Ge", "Ge", "Ge", "Ge", "Si", "Si", "Si", "Si", "Si", "Ge", "Ge", "Ge", "Ge", "Ge", "Si", "Si", "Si", "Si", "Si", "Ge", "Ge", "Ge", "Ge", "Ge", "Si", "Si", "Si", "Si", "Si", "Ge", "Ge", "Ge", "Ge", "Ge", "Ge", "Ge", "Ge", "Si", "Ge", "Si", "Si", "Si", "Ge", "Si", "Si", "Ge", "Ge", "Ge", "Si", "Si", "Ge", "Ge", "Si", "Si", "Ge", "Ge", "Si", "Si", "Ge", "Ge", "O", "Nb", "O", "O", "O", "O", "O", "O", "O", "O", "Nb", "O", "O", "O", "Nb", "O", "Nb", "Nb", "Nb", "Nb", "Nb", "Nb", "Nb", "Nb", "Nb", "Nb", "Nb", "Nb", "Nb", "Nb", "Nb", "O", "O", "O", "O", "O", "O", "O", "O", "O", "O", "O", "O", "O", "O", "O", "O", "O", "O", "Nb", "Nb", "Nb", "Nb", "Nb", "Nb", "Nb", "Nb", "Nb", "Nb", "Nb", "Nb", "Nb", "Nb", "Nb", "Nb", "Nb", "Nb", "O", "O", "O", "O", "O", "O", "O", "O", "O", "O", "O", "O", "O", "O", "O", "O", "O", "O", "Nb", "Nb", "Nb", "Nb", "Nb", "Nb"], "cartesian_positions_angstrom": [[-3.033, -7.677, -16.047], [-8.919, -5.824, -16.041], [-4.996, -3.987, -16.044], [-3.045, 1.564, -16.038], [-1.074, -2.131, -16.039], [-6.952, -0.282, -16.027], [-4.989, -8.618, -15.9], [-6.92, 4.275, -15.919], [-3.02, -3.081, -15.892], [-8.893, -1.242, -15.91], [-6.978, -4.865, -15.903], [-2.075, -0.287, -15.881], [-6.051, -2.176, -15.905], [-8.032, -7.717, -15.899], [-9.837, -3.947, -15.885], [-5.016, 0.679, -15.878], [-3.98, -5.818, -15.874], [-7.88, 1.591, -15.867], [-4.078, -10.431, -13.932], [-7.903, -3.045, -13.906], [-3.975, -1.239, -13.908], [-2.073, -4.932, -13.903], [-5.964, -6.759, -13.903], [-5.946, -2.145, -13.926], [-9.89, -3.974, -13.911], [-6.986, 4.371, -13.916], [-3.014, -3.096, -13.878], [-5.955, 2.539, -13.881], [-7.94, -7.674, -13.907], [-4.022, -5.849, -13.872], [-2.079, -0.301, -13.864], [-5.016, -8.592, -13.87], [-8.903, -1.21, -13.896], [-7.918, 1.572, -13.885], [-6.949, -4.914, -13.874], [-4.99, 0.639, -13.865], [-4.212, -10.294, -11.201], [-7.484, -2.635, -11.168], [-3.852, -1.763, -11.161], [-5.885, 3.172, -11.143], [-6.136, -6.947, -11.116], [-2.079, -5.11, -11.07], [-10.711, -3.894, -10.817], [-7.911, 4.129, -10.347], [-1.976, -2.89, -10.205], [-8.243, -6.375, -10.127], [-5.401, -3.433, -10.076], [-6.079, -9.249, -10.101], [-4.328, -5.683, -10.088], [-7.878, -0.466, -10.046], [-9.12, -4.036, -9.966], [-6.054, 1.209, -9.774], [-3.929, 0.155, -9.756], [-3.926, -6.909, -7.971], [-9.749, -2.813, -7.908], [-2.015, -2.65, -7.838], [-5.857, -8.34, -7.88], [-5.962, 2.57, -7.75], [-5.781, -2.626, -7.827], [-7.798, 4.092, -7.82], [-3.873, -1.16, -7.713], [-7.846, -1.372, -7.813], [-7.924, -7.104, -7.835], [-3.89, 0.092, -5.758], [-7.849, -5.571, -5.954], [0.038, -0.003, -5.912], [-3.921, -5.583, -5.939], [-7.89, 0.002, -5.872], [-5.866, -4.158, -5.941], [-5.912, 1.319, -5.768], [-2.003, -4.146, -5.923], [-1.905, 1.405, -5.885], [-9.789, -4.145, -5.9], [-5.881, -8.317, -3.921], [-5.881, -2.772, -3.921], [-9.802, -2.772, -3.921], [-1.96, -2.772, -3.921], [-5.881, 2.772, -3.921], [-3.921, -1.386, -3.921], [-7.841, -6.931, -3.921], [-7.841, 4.158, -3.921], [-3.921, -6.931, -3.921], [-7.841, -1.386, -3.921], [-3.921, -5.545, -1.96], [-3.921, 0.0, -1.96], [-7.841, 0.0, -1.96], [-11.762, -5.545, -1.96], [-7.841, -5.545, -1.96], [-1.96, 1.386, -1.96], [-5.881, -4.158, -1.96], [-9.802, -4.158, -1.96], [-1.96, -4.158, -1.96], [-5.881, 1.386, -1.96], [-1.96, -2.772, 0.0], [-5.881, -8.317, 0.0], [-5.881, 2.772, 0.0], [-9.802, -2.772, 0.0], [-5.881, -2.772, 0.0], [-3.921, -6.931, 0.0], [-3.921, -1.386, 0.0], [-7.841, -1.386, 0.0], [-7.841, 4.158, 0.0], [-7.841, -6.931, 0.0], [-11.762, -5.545, 1.96], [-3.921, -5.545, 1.96], [-7.841, -5.545, 1.96], [-7.841, 0.0, 1.96], [-3.921, 0.0, 1.96], [-1.96, -4.158, 1.96], [-1.96, 1.386, 1.96], [-5.881, 1.386, 1.96], [-9.802, -4.158, 1.96], [-5.881, -4.158, 1.96], [-9.802, -2.772, 3.921], [-1.96, -2.772, 3.921], [-5.881, -2.772, 3.921], [-5.881, 2.772, 3.921], [-5.881, -8.317, 3.921], [-7.841, 4.158, 3.921], [-3.921, -6.931, 3.921], [-7.841, -6.931, 3.921], [-7.841, -1.386, 3.921], [-3.921, -1.386, 3.921], [-7.842, 0.061, 5.872], [-0.001, -0.099, 5.987], [-3.945, 0.068, 5.825], [-7.853, -5.612, 5.927], [-3.893, -5.532, 5.893], [-9.805, -4.244, 5.836], [-1.952, -4.093, 5.934], [-5.89, -4.218, 5.801], [-5.898, 1.475, 5.987], [-1.927, 1.335, 5.822], [-3.889, -7.007, 7.804], [-7.868, -1.382, 7.764], [-7.874, -7.015, 7.901], [-5.903, -8.393, 7.76], [-3.958, -1.261, 7.771], [-9.779, -2.823, 7.731], [-2.064, -2.746, 7.99], [-5.884, -2.688, 7.602], [-7.856, 4.189, 8.141], [-5.948, 2.686, 8.171], [-3.17, -4.632, 9.19], [-5.509, -4.116, 9.434], [-7.084, -5.919, 9.977], [-6.006, -9.637, 9.813], [-4.067, 0.054, 9.811], [-7.513, -0.435, 9.948], [-1.824, -2.972, 10.644], [-10.101, -3.683, 9.938], [-11.834, -5.353, 10.165], [-6.494, -2.388, 10.871], [-5.983, 1.432, 10.342], [-3.59, -7.154, 10.398], [-8.127, -4.108, 11.187], [-5.851, -7.624, 11.157], [-4.064, -1.915, 11.194], [-9.622, 0.044, 11.088], [-7.881, 5.223, 11.713], [-7.916, 5.282, 13.723], [-6.955, 3.446, 13.762], [-4.983, -9.514, 13.814], [-4.024, 2.521, 13.832], [-5.003, -0.236, 13.837], [-8.918, -2.081, 13.802], [-9.925, -4.881, 13.823], [-7.92, 0.686, 13.794], [-6.952, -5.794, 13.851], [-6.01, 1.624, 13.834], [-2.033, -1.17, 13.849], [-3.035, -3.952, 13.858], [-4.006, -6.71, 13.868], [-5.955, -7.643, 13.859], [-5.963, -3.047, 13.908], [-7.972, -3.951, 13.859], [-4.007, -2.093, 13.893], [-9.86, -0.227, 13.88], [-3.973, 2.543, 15.812], [-7.891, 0.705, 15.803], [-6.911, 3.386, 15.805], [-9.814, -4.832, 15.832], [-4.971, -0.282, 15.845], [-5.032, -9.43, 15.851], [-2.153, -1.219, 15.853], [-5.919, -2.993, 15.88], [-8.897, -2.129, 15.84], [-4.094, -6.763, 15.856], [-6.942, -5.828, 15.865], [-3.048, -3.905, 15.877], [-10.878, -3.03, 15.985], [-8.904, 2.535, 15.981], [-8.917, -6.723, 15.98], [-3.036, 0.674, 15.979], [-6.953, -1.164, 15.996], [-4.994, -4.873, 16.017], [-6.957, 3.45, 18.007], [-4.999, -0.25, 18.036], [-3.027, -3.941, 18.046], [-8.919, -2.1, 18.028], [-6.96, -5.808, 18.045], [-4.994, -9.495, 18.028], [-2.051, -1.17, 18.035], [-7.934, 0.677, 18.022], [-5.975, -3.017, 18.058], [-4.011, -6.723, 18.045], [-9.897, -4.871, 18.029], [-4.018, 2.522, 18.033], [-7.933, 5.294, 18.138], [-5.968, 1.604, 18.099], [-4.007, -2.091, 17.951], [-9.889, -0.249, 18.132], [-7.933, -3.954, 18.083], [-5.976, -7.657, 17.949], [-6.953, 3.457, 20.135], [-5.028, -0.178, 20.142], [-2.974, -4.035, 20.147], [-8.917, -2.082, 20.146], [-6.983, -5.728, 20.146], [-4.935, -9.579, 20.141], [-1.93, -1.113, 20.139], [-7.96, 0.657, 20.142], [-6.086, -3.085, 20.152], [-3.891, -6.658, 20.145], [-9.928, -4.89, 20.145], [-4.125, 2.462, 20.142], [-8.911, 2.524, 20.15], [-6.948, -1.178, 20.149], [-4.988, -4.87, 20.151], [-10.874, -3.02, 20.151], [-8.907, -6.722, 20.149], [-3.03, 0.676, 20.147], [-6.952, 3.443, 22.249], [-4.991, -0.259, 22.245], [-3.03, -3.947, 22.254], [-8.917, -2.104, 22.257], [-6.962, -5.809, 22.245], [-4.995, -9.495, 22.255], [-2.047, -1.176, 22.24], [-7.93, 0.673, 22.256], [-5.974, -3.021, 22.252], [-4.007, -6.722, 22.249], [-9.893, -4.872, 22.258], [-4.014, 2.52, 22.251], [-7.932, 5.296, 22.172], [-5.957, 1.595, 22.187], [-4.011, -2.104, 22.338], [-9.89, -0.249, 22.169], [-7.919, -3.951, 22.192], [-5.974, -7.657, 22.34]]}, "structure_relaxed_in_r2scan": {"lattice_angstrom": [[-7.841, 5.545, 0.0], [-3.921, -11.089, 0.0], [4.067, 1.113, 40.041]], "species": ["O", "O", "O", "O", "O", "O", "Nb", "Nb", "Nb", "Nb", "Nb", "Nb", "Nb", "Nb", "Nb", "Nb", "Nb", "Nb", "Nb", "Nb", "Nb", "Nb", "Nb", "O", "O", "O", "O", "Nb", "O", "O", "O", "O", "O", "O", "O", "O", "Si", "Ge", "Ge", "Si", "Si", "Ge", "O", "Ge", "Si", "Si", "Ge", "Ge", "Si", "Si", "Ge", "Ge", "Si", "Ge", "Si", "Si", "Si", "Si", "Si", "Ge", "Ge", "Ge", "Ge", "Si", "Si", "Si", "Si", "Si", "Ge", "Ge", "Ge", "Ge", "Ge", "Si", "Si", "Si", "Si", "Si", "Ge", "Ge", "Ge", "Ge", "Ge", "Si", "Si", "Si", "Si", "Si", "Ge", "Ge", "Ge", "Ge", "Ge", "Si", "Si", "Si", "Si", "Si", "Ge", "Ge", "Ge", "Ge", "Ge", "Si", "Si", "Si", "Si", "Si", "Ge", "Ge", "Ge", "Ge", "Ge", "Si", "Si", "Si", "Si", "Si", "Ge", "Ge", "Ge", "Ge", "Ge", "Si", "Si", "Si", "Si", "Si", "Ge", "Ge", "Ge", "Ge", "Ge", "Ge", "Ge", "Ge", "Si", "Ge", "Si", "Si", "Si", "Ge", "Si", "Si", "Ge", "Ge", "Ge", "Si", "Si", "Ge", "Ge", "Si", "Si", "Ge", "Ge", "Si", "Si", "Ge", "Ge", "O", "Nb", "O", "O", "O", "O", "O", "O", "O", "O", "Nb", "O", "O", "O", "Nb", "O", "Nb", "Nb", "Nb", "Nb", "Nb", "Nb", "Nb", "Nb", "Nb", "Nb", "Nb", "Nb", "Nb", "Nb", "Nb", "O", "O", "O", "O", "O", "O", "O", "O", "O", "O", "O", "O", "O", "O", "O", "O", "O", "O", "Nb", "Nb", "Nb", "Nb", "Nb", "Nb", "Nb", "Nb", "Nb", "Nb", "Nb", "Nb", "Nb", "Nb", "Nb", "Nb", "Nb", "Nb", "O", "O", "O", "O", "O", "O", "O", "O", "O", "O", "O", "O", "O", "O", "O", "O", "O", "O", "Nb", "Nb", "Nb", "Nb", "Nb", "Nb"], "cartesian_positions_angstrom": [[-2.982, -7.743, -15.893], [-8.862, -5.891, -15.879], [-4.937, -4.052, -15.894], [-2.986, 1.498, -15.882], [-1.018, -2.2, -15.882], [-6.893, -0.349, -15.88], [-4.944, -8.676, -15.766], [-6.889, 4.248, -15.758], [-2.973, -3.124, -15.772], [-8.853, -1.275, -15.768], [-6.896, -4.975, -15.761], [-1.994, -0.346, -15.739], [-5.911, -2.202, -15.754], [-7.908, -7.745, -15.735], [-9.855, -4.046, -15.728], [-4.941, 0.578, -15.769], [-3.947, -5.893, -15.751], [-7.867, 1.504, -15.717], [-4.014, -10.507, -13.759], [-7.852, -3.104, -13.755], [-3.958, -1.312, -13.747], [-2.022, -5.004, -13.754], [-5.924, -6.818, -13.75], [-5.9, -2.196, -13.775], [-9.832, -4.047, -13.775], [-6.921, 4.304, -13.765], [-2.97, -3.153, -13.76], [-5.891, 2.446, -13.711], [-7.873, -7.742, -13.755], [-3.969, -5.901, -13.758], [-2.016, -0.361, -13.751], [-4.953, -8.656, -13.739], [-8.855, -1.278, -13.751], [-7.87, 1.496, -13.749], [-6.903, -4.962, -13.74], [-4.937, 0.574, -13.748], [-4.267, -10.317, -11.047], [-7.486, -2.673, -11.112], [-3.85, -1.836, -11.097], [-5.851, 3.191, -11.12], [-6.142, -6.945, -11.073], [-2.095, -5.204, -11.023], [-10.758, -3.926, -10.749], [-7.92, 4.064, -10.354], [-1.958, -2.97, -10.193], [-8.23, -6.353, -10.098], [-5.41, -3.481, -10.03], [-6.137, -9.233, -10.051], [-4.328, -5.711, -10.046], [-7.862, -0.481, -10.038], [-9.145, -4.055, -9.915], [-6.047, 1.189, -9.777], [-3.936, 0.132, -9.741], [-3.933, -6.923, -7.941], [-9.76, -2.807, -7.868], [-2.013, -2.664, -7.828], [-5.865, -8.35, -7.835], [-5.957, 2.573, -7.752], [-5.788, -2.633, -7.805], [-7.807, 4.088, -7.8], [-3.879, -1.183, -7.698], [-7.844, -1.378, -7.806], [-7.929, -7.098, -7.813], [-3.899, 0.087, -5.754], [-7.848, -5.566, -5.932], [0.033, 0.008, -5.901], [-3.931, -5.584, -5.924], [-7.891, 0.003, -5.867], [-5.868, -4.156, -5.929], [-5.915, 1.322, -5.77], [-2.008, -4.153, -5.916], [-1.918, 1.396, -5.865], [-9.786, -4.154, -5.886], [-5.881, -8.317, -3.921], [-5.881, -2.772, -3.921], [-9.802, -2.772, -3.921], [-1.96, -2.772, -3.921], [-5.881, 2.772, -3.921], [-3.921, -1.386, -3.921], [-7.841, -6.931, -3.921], [-7.841, 4.158, -3.921], [-3.921, -6.931, -3.921], [-7.841, -1.386, -3.921], [-3.921, -5.545, -1.96], [-3.921, 0.0, -1.96], [-7.841, 0.0, -1.96], [-11.762, -5.545, -1.96], [-7.841, -5.545, -1.96], [-1.96, 1.386, -1.96], [-5.881, -4.158, -1.96], [-9.802, -4.158, -1.96], [-1.96, -4.158, -1.96], [-5.881, 1.386, -1.96], [-1.96, -2.772, 0.0], [-5.881, -8.317, 0.0], [-5.881, 2.772, 0.0], [-9.802, -2.772, 0.0], [-5.881, -2.772, 0.0], [-3.921, -6.931, 0.0], [-3.921, -1.386, 0.0], [-7.841, -1.386, 0.0], [-7.841, 4.158, 0.0], [-7.841, -6.931, 0.0], [-11.762, -5.545, 1.96], [-3.921, -5.545, 1.96], [-7.841, -5.545, 1.96], [-7.841, 0.0, 1.96], [-3.921, 0.0, 1.96], [-1.96, -4.158, 1.96], [-1.96, 1.386, 1.96], [-5.881, 1.386, 1.96], [-9.802, -4.158, 1.96], [-5.881, -4.158, 1.96], [-9.802, -2.772, 3.921], [-1.96, -2.772, 3.921], [-5.881, -2.772, 3.921], [-5.881, 2.772, 3.921], [-5.881, -8.317, 3.921], [-7.841, 4.158, 3.921], [-3.921, -6.931, 3.921], [-7.841, -6.931, 3.921], [-7.841, -1.386, 3.921], [-3.921, -1.386, 3.921], [-7.825, 0.062, 5.872], [0.018, -0.089, 5.976], [-3.942, 0.1, 5.771], [-7.826, -5.607, 5.915], [-3.9, -5.552, 5.922], [-9.778, -4.251, 5.823], [-1.962, -4.12, 5.919], [-5.875, -4.212, 5.81], [-5.885, 1.49, 5.977], [-1.917, 1.326, 5.798], [-3.904, -7.055, 7.811], [-7.867, -1.37, 7.784], [-7.801, -7.009, 7.886], [-5.873, -8.436, 7.736], [-3.928, -1.206, 7.707], [-9.765, -2.84, 7.71], [-2.017, -2.658, 7.851], [-5.844, -2.644, 7.602], [-7.81, 4.195, 8.132], [-5.895, 2.708, 8.146], [-2.978, -3.812, 9.691], [-5.34, -4.223, 9.303], [-6.925, -5.972, 9.994], [-5.938, -9.655, 9.802], [-4.006, 0.063, 9.753], [-7.542, -0.324, 9.938], [-1.748, -2.936, 11.75], [-10.044, -3.728, 9.904], [-11.772, -5.375, 10.118], [-6.56, -2.372, 10.69], [-5.904, 1.462, 10.326], [-3.53, -7.205, 10.294], [-8.024, -4.132, 11.093], [-5.72, -7.672, 11.184], [-4.107, -1.955, 11.095], [-9.7, 0.002, 11.014], [-7.808, 5.161, 11.643], [-7.725, 5.374, 13.689], [-6.762, 3.523, 13.734], [-4.782, -9.422, 13.748], [-3.831, 2.603, 13.758], [-4.814, -0.149, 13.752], [-8.713, -2.01, 13.748], [-9.733, -4.797, 13.749], [-7.741, 0.772, 13.758], [-6.744, -5.711, 13.772], [-5.776, 1.705, 13.755], [-1.856, -1.085, 13.785], [-2.813, -3.846, 13.771], [-3.81, -6.624, 13.791], [-5.771, -7.567, 13.802], [-5.77, -2.95, 13.802], [-7.744, -3.869, 13.769], [-3.838, -1.988, 13.823], [-9.695, -0.173, 13.804], [-3.834, 2.604, 15.742], [-7.724, 0.764, 15.74], [-6.754, 3.525, 15.76], [-9.694, -4.786, 15.742], [-4.81, -0.151, 15.773], [-4.788, -9.416, 15.778], [-1.863, -1.086, 15.767], [-5.775, -2.941, 15.774], [-8.718, -2.025, 15.771], [-3.811, -6.634, 15.777], [-6.772, -5.705, 15.788], [-2.84, -3.852, 15.795], [-10.675, -2.944, 15.903], [-8.715, 2.613, 15.893], [-8.725, -6.635, 15.897], [-2.842, 0.762, 15.901], [-6.76, -1.088, 15.9], [-4.795, -4.787, 15.917], [-6.758, 3.536, 17.927], [-4.8, -0.161, 17.935], [-2.833, -3.858, 17.94], [-8.716, -2.016, 17.935], [-6.758, -5.713, 17.94], [-4.795, -9.406, 17.934], [-1.856, -1.086, 17.945], [-7.736, 0.761, 17.935], [-5.78, -2.934, 17.954], [-3.814, -6.634, 17.95], [-9.697, -4.786, 17.936], [-3.816, 2.612, 17.936], [-7.732, 5.384, 17.966], [-5.776, 1.691, 17.955], [-3.821, -2.01, 17.954], [-9.692, -0.168, 17.955], [-7.744, -3.866, 17.96], [-5.778, -7.562, 17.951], [-6.756, 3.535, 20.023], [-4.794, -0.159, 20.031], [-2.831, -3.862, 20.033], [-8.721, -2.01, 20.034], [-6.756, -5.707, 20.03], [-4.791, -9.406, 20.026], [-1.852, -1.084, 20.029], [-7.741, 0.755, 20.027], [-5.778, -2.938, 20.036], [-3.811, -6.631, 20.037], [-9.703, -4.79, 20.028], [-3.82, 2.609, 20.029], [-8.715, 2.609, 20.031], [-6.755, -1.088, 20.034], [-4.793, -4.785, 20.034], [-10.675, -2.936, 20.035], [-8.715, -6.632, 20.035], [-2.832, 0.763, 20.033], [-6.752, 3.534, 22.114], [-4.792, -0.166, 22.121], [-2.836, -3.861, 22.124], [-8.72, -2.009, 22.124], [-6.756, -5.71, 22.12], [-4.793, -9.405, 22.114], [-1.855, -1.089, 22.113], [-7.731, 0.76, 22.112], [-5.776, -2.937, 22.12], [-3.813, -6.633, 22.121], [-9.693, -4.784, 22.117], [-3.814, 2.606, 22.118], [-7.732, 5.384, 22.115], [-5.77, 1.682, 22.113], [-3.819, -2.016, 22.118], [-9.691, -0.158, 22.104], [-7.731, -3.855, 22.12], [-5.78, -7.561, 22.13]]}}], "notes_on_the_results": {"notes": ["the relaxation of cell 1 stopped before it had settled, so those values aren't a fully relaxed interface's", "at hole barriers under 0.13 eV the Fermi level is inside r²SCAN's own valence band, whose holes may hold the barrier up", "the search could add or remove atoms at the chemical potentials given, as if from a reservoir, and the interface energy includes what that gained; had the two crystals been their only source, with pure elements left over, the same cells would give 1.65 J/m², or less if those elements reacted in turn"]}, "run_times": ["structure search with the learned potential PET-MAD (250 atoms): 1,045 s on 16 vCPUs (AMD EPYC).", "r²SCAN relaxation in our DFT code (250 atoms): 1,240 s on 60 vCPUs (Intel Xeon).", "r²SCAN single point in our DFT code (250 atoms): 246 s on 60 vCPUs (AMD EPYC)."]}